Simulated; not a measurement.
{"layers_of": "IrCp", "formula": "IrC5H5", "series": "Only the coverage changes.", "abbreviations": {"Cp": "cyclopentadienyl, C5H5"}, "face": "Ir(211)", "about": "Part of a network of reactions for the thermal atomic layer deposition of Ir on itself. The slab was cut from the crystal at rev-vdW-DF2's lattice (a = 3.859 Å), and is 8.5 Å thick, with its lowest 50% of atoms held. It has (111) terraces three atoms wide, between (100) steps. In rev-vdW-DF2's tests of this slab with Cl, CO and an adatom, a finer k-mesh than the energies' moved an energy of adsorption by up to 0.008 eV (0.4%), a wider cell (where the site was the same) by 0.009 eV (0.5%), and more held layers by 0.02 eV (1.2%), where the percentages are of those energies' mean size.", "method": "Plane-wave PAW DFT in our DFT code. rev-vdW-DF2 made the structures and vibrations, from starts that learned potentials proposed, and r²SCAN+rVV10, optB88-vdW and RPBE are single points on those structures. optB88-vdW is close kin to rev-vdW-DF2, so their agreement shows little. RPBE has no dispersion, so it binds large fragments too weakly, to the slab and to each other. A star marks what is adsorbed. Energies are electronic, with no zero-point energy unless they say so. PET-MAD ran with D3 dispersion. The slab is Ir120, with its lowest 60 atoms held, in a cell of 1.82 nm² by 27.5 Å, with a dipole correction. Its k-mesh is 2×2 shifted for structures and 2×2 shifted for energies, which are extrapolated from a Gaussian smearing of 0.2 eV. Each energy had a search for lower electronic states. rev-vdW-DF2's also tested for a magnet, and the other methods have spin only where it found one. Each layer is the lowest that was found with every copy whole and touching the slab, and with no atom of the slab over about 1.8 Å from its site. It has to repeat with the cell, so an order that doesn't fit is missed. Copies may not come within bonding distance, of about 1.25 single bonds, except by metal, Si or B atoms, or as bare P. Nothing here tests a layer against breaking up, or against a compound of the film. The cell holds only a few copies, and some counts can't pack evenly in it. So where the binding jumps, and by how much, depends on the cell as well as on the ligand. ", "known_errors": ["Against 9 binding energies of H, O and small molecules on Ru, Rh and Ir, derived from measurements, the mean absolute error was 0.33 eV (29% of the mean size) in rev-vdW-DF2, 0.49 (43%) in r²SCAN+rVV10, 0.33 (29%) in optB88-vdW and 0.29 (25%) in RPBE. In rev-vdW-DF2, all of them were too strong. RPBE's error is mostly that of NH₃ and two alkanes, which it binds too weakly or not at all. In rev-vdW-DF2, 7 differences between them of over 0.2 eV (0.61 on average) were 25% off, and 100% had the right sign. So rev-vdW-DF2 missed our pass mark (0.2 eV and 25%, with differences under 50% off and 85% right in sign). Trends between faces are barely tested. No measured case had a halogen, a precursor or a large ligand, or was on Mo or a compound.", "Against the 7 densest layers seen in vacuum on Ru and Rh, the mean absolute error was 0.10 of a layer (17% of the mean size) in rev-vdW-DF2, 0.14 (23%) in r²SCAN+rVV10, 0.10 (17%) in optB88-vdW and 0.08 (14%) in RPBE. Ours end where one more molecule binds by under 30 kT, partly at assumed temperatures, and Cl's and Br's were 56% and 31% too dense in rev-vdW-DF2, though slow sticking may limit the measured ones. Against 2 measured falls of binding with coverage on Ru, the mean absolute error was 0.18 eV (41% of the mean size) in rev-vdW-DF2, 0.15 (34%) in r²SCAN+rVV10, 0.18 (40%) in optB88-vdW and 0.07 (16%) in RPBE. So rev-vdW-DF2 met our pass mark (20% in the layers, and 0.2 eV and 50% in the falls). No measured case was of a large ligand, or on Mo or a compound.", "For 42 random fragments and faces, a search twice as long from another seed differed by 0.010 eV a copy on average over 216 counts (4% of their mean change with coverage), and 0.24 at worst, where no atom of the slab had moved by over 0.8 Å. Where one had, it was 0.037 eV a copy on average over 69 counts (11% of their mean change with coverage), and 0.23 at worst.", "In 54 random cases with no spin in the narrower cells, VASP's r²SCAN+rVV10 gave the changes in a copy's mean energy with coverage within 0.011 eV of this program's on average (2.4% of their mean size), and 0.05 eV at worst."], "search": "At each count the learned potential PET-MAD began 64 to 112 relaxations, of ordered and random arrangements and of changes to the lowest. Another learned potential also ranked the lowest, with short anneals. DFT relaxed up to 4 of each count, and a lower one may exist.", "reaction": "Ir(solid) + 5 CH4(g) → Ir(Cp)* + 7.5 H2(g)", "how_to_read": "A further copy's energy is the mean for those added since the row before. Structures have z from the clean slab's highest atom, and leave out H. Distances between copies leave out H.", "clean_face_in_rev-vdW-DF2": {"sides_Å": [[13.64, 0.0], [-2.73, 13.37]], "repeats_of_its_smallest_cell": 10, "work_function_eV": 5.53, "highest_atoms_Å": "Ir 2.46 10.25 -2.24; Ir 9.01 11.59 -2.24; Ir 3.00 7.58 -2.24; Ir 9.55 8.91 -2.24; Ir 3.55 4.90 -2.24; Ir 10.10 6.24 -2.24; Ir 4.10 2.23 -2.24; Ir 10.64 3.57 -2.24; Ir 1.91 12.92 -2.24; Ir 11.19 0.89 -2.24; Ir -2.19 10.69 -1.36; Ir 4.36 12.03 -1.36; Ir -1.64 8.02 -1.36; Ir 4.90 9.36 -1.36; Ir -1.10 5.35 -1.36; Ir 5.45 6.68 -1.36; Ir -0.55 2.67 -1.36; Ir 5.99 4.01 -1.36; Ir -0.01 0.00 -1.36; Ir 6.54 1.34 -1.36; Ir 0.25 9.80 -0.72; Ir 6.80 11.14 -0.72; Ir 0.80 7.13 -0.72; Ir 7.34 8.46 -0.72; Ir 1.34 4.45 -0.72; Ir 7.89 5.79 -0.72; Ir 1.89 1.78 -0.72; Ir 8.44 3.12 -0.72; Ir -0.30 12.47 -0.72; Ir 8.98 0.44 -0.72; Ir 2.08 11.56 0.00; Ir 8.62 12.90 0.00; Ir 2.62 8.89 0.00; Ir 9.17 10.23 0.00; Ir 3.17 6.22 0.00; Ir 9.72 7.55 0.00; Ir 3.71 3.54 0.00; Ir 10.26 4.88 0.00; Ir 4.26 0.87 0.00; Ir 10.81 2.21 0.00"}, "layers": [{"copies": 1, "per_nm²": 0.5, "each_further_copy_eV": {"rev-vdW-DF2": 3.76, "r²SCAN+rVV10": 4.14, "optB88-vdW": 3.8, "RPBE": 5.2, "range": "1.44 eV, 34% of their mean size (0.38 eV without RPBE)", "signs": "agree"}, "in_rev-vdW-DF2": {"copies_by_their_bonds": {"Ir to 5 Ir": 1}, "bonds_to_the_slab_Å": {"Ir–Ir": "2.63 to 2.81"}, "mean_bader_charge_e": 0.33, "work_function_eV": 4.81, "largest_move_of_a_slab_atom_Å": 0.04, "structure_Å": "Ir 4.52 10.67 0.90; C 5.09 11.96 2.64; C 6.08 10.92 2.50; C 5.43 9.65 2.66; C 4.04 9.90 2.93; C 3.83 11.33 2.92"}}, {"copies": 2, "per_nm²": 1.1, "each_further_copy_eV": {"rev-vdW-DF2": 3.86, "r²SCAN+rVV10": 4.23, "optB88-vdW": 3.89, "RPBE": 5.35, "range": "1.49 eV, 34% of their mean size (0.37 eV without RPBE)", "signs": "agree"}, "mean_of_all_copies_eV": {"rev-vdW-DF2": 3.81, "r²SCAN+rVV10": 4.18, "optB88-vdW": 3.84, "RPBE": 5.28}, "in_rev-vdW-DF2": {"copies_by_their_bonds": {"Ir to 5 Ir": 2}, "bonds_to_the_slab_Å": {"Ir–Ir": "2.63 to 2.82"}, "to_the_nearest_other_copy_Å": "4.58", "mean_bader_charge_e": 0.27, "work_function_eV": 4.33, "largest_move_of_a_slab_atom_Å": 0.04, "structure_Å": "Ir 12.16 6.67 0.90; C 11.80 5.83 2.93; C 11.47 7.23 2.94; C 12.65 7.98 2.64; C 13.73 7.04 2.47; C 13.20 5.71 2.63; Ir 5.61 5.32 0.90; C 6.17 6.61 2.64; C 7.20 5.62 2.46; C 6.61 4.32 2.63; C 5.23 4.50 2.94; C 4.96 5.92 2.95"}}, {"copies": 3, "per_nm²": 1.6, "each_further_copy_eV": {"rev-vdW-DF2": 4.07, "r²SCAN+rVV10": 4.46, "optB88-vdW": 4.08, "RPBE": 5.64, "range": "1.57 eV, 34% of their mean size (0.39 eV without RPBE)", "signs": "agree"}, "mean_of_all_copies_eV": {"rev-vdW-DF2": 3.9, "r²SCAN+rVV10": 4.27, "optB88-vdW": 3.92, "RPBE": 5.4}, "in_rev-vdW-DF2": {"copies_by_their_bonds": {"Ir to 5 Ir": 3}, "bonds_to_the_slab_Å": {"Ir–Ir": "2.63 to 2.84"}, "to_the_nearest_other_copy_Å": "3.70 to 4.67", "mean_bader_charge_e": 0.21, "work_function_eV": 3.99, "largest_move_of_a_slab_atom_Å": 0.05, "structure_Å": "Ir 5.63 5.32 0.90; C 6.24 6.62 2.62; C 7.22 5.58 2.46; C 6.58 4.31 2.65; C 5.20 4.57 2.94; C 4.99 5.99 2.92; Ir -0.93 3.94 0.91; C 0.20 4.92 2.60; C 0.66 3.56 2.47; C -0.44 2.68 2.70; C -1.59 3.50 2.97; C -1.19 4.88 2.93; Ir 11.61 9.38 0.90; C 12.62 8.58 2.73; C 11.22 8.70 2.99; C 10.87 10.09 2.88; C 12.05 10.83 2.55; C 13.14 9.89 2.47"}}, {"copies": 4, "per_nm²": 2.2, "each_further_copy_eV": {"rev-vdW-DF2": 4.05, "r²SCAN+rVV10": 4.42, "optB88-vdW": 4.28, "RPBE": 6.24, "range": "2.19 eV, 46% of their mean size (0.37 eV without RPBE)", "signs": "agree"}, "mean_of_all_copies_eV": {"rev-vdW-DF2": 3.93, "r²SCAN+rVV10": 4.31, "optB88-vdW": 4.01, "RPBE": 5.61}, "in_rev-vdW-DF2": {"copies_by_their_bonds": {"Ir to 5 Ir": 2, "C to 1 Ir (×2); Ir to 5 Ir": 2}, "bonds_to_the_slab_Å": {"C–Ir": "2.14 to 2.19", "Ir–Ir": "2.62 to 2.81"}, "to_the_nearest_other_copy_Å": "2.78 to 3.76", "contacts_of_bonding_length_between_copies": {"Ir–Ir": 1}, "mean_bader_charge_e": 0.03, "work_function_eV": 3.81, "largest_move_of_a_slab_atom_Å": 0.14, "structure_Å": "Ir -0.93 3.93 0.91; C 0.67 4.08 2.49; C 0.12 2.75 2.49; C -1.27 2.84 2.83; C -1.59 4.23 3.01; C -0.39 5.00 2.81; Ir 6.69 0.01 0.86; C 4.35 0.95 2.26; C 5.49 0.13 2.75; C 6.70 0.92 2.79; C 6.43 2.02 1.90; C 4.95 2.19 1.75; Ir 4.54 10.65 0.86; C 5.12 8.70 1.87; C 4.95 9.81 2.77; C 3.53 10.06 2.76; C 2.80 8.86 2.27; C 3.82 7.95 1.74; Ir -2.04 9.38 0.90; C -1.85 10.81 2.62; C -0.60 10.14 2.46; C -0.82 8.73 2.66; C -2.20 8.53 2.96; C -2.84 9.81 2.93"}}, {"copies": 5, "per_nm²": 2.7, "each_further_copy_eV": {"rev-vdW-DF2": 4.66, "r²SCAN+rVV10": 5.28, "optB88-vdW": 4.37, "RPBE": 6.34, "range": "1.97 eV, 38% of their mean size (0.91 eV without RPBE)", "signs": "agree"}, "mean_of_all_copies_eV": {"rev-vdW-DF2": 4.08, "r²SCAN+rVV10": 4.51, "optB88-vdW": 4.08, "RPBE": 5.76}, "in_rev-vdW-DF2": {"copies_by_their_bonds": {"Ir to 5 Ir": 2, "C to 1 Ir (×2); Ir to 5 Ir": 2, "Ir to 3 Ir": 1}, "bonds_to_the_slab_Å": {"C–Ir": "2.15 to 2.17", "Ir–Ir": "2.63 to 2.84"}, "to_the_nearest_other_copy_Å": "2.66 to 3.54", "contacts_of_bonding_length_between_copies": {"Ir–Ir": 3}, "mean_bader_charge_e": 0.01, "work_function_eV": 3.79, "largest_move_of_a_slab_atom_Å": 0.15, "structure_Å": "Ir -0.94 3.96 0.92; C 0.33 4.92 2.55; C 0.63 3.51 2.50; C -0.56 2.78 2.80; C -1.61 3.75 3.01; C -1.05 5.06 2.88; Ir 6.75 -0.06 0.84; C 4.59 1.58 2.12; C 5.98 1.13 2.45; C 6.80 2.35 2.42; C 6.03 3.45 2.12; C 4.62 3.07 1.96; Ir 4.55 10.70 0.83; C 5.20 7.38 2.15; C 5.41 8.70 2.48; C 4.14 9.43 2.51; C 3.10 8.42 2.14; C 3.79 7.10 1.97; Ir -2.01 9.38 0.92; C -1.49 10.82 2.55; C -0.38 9.93 2.40; C -0.83 8.59 2.66; C -2.22 8.66 3.02; C -2.62 10.04 2.95; Ir 6.48 12.47 1.69; C 6.30 11.84 3.82; C 7.60 11.48 3.35; C 8.30 12.69 3.00; C 7.40 13.79 3.25; C 6.18 13.27 3.76"}}, {"copies": 6, "per_nm²": 3.3, "each_further_copy_eV": {"rev-vdW-DF2": 5.43, "r²SCAN+rVV10": 5.78, "optB88-vdW": 5.56, "RPBE": 7.34, "range": "1.91 eV, 32% of their mean size (0.35 eV without RPBE)", "signs": "agree"}, "mean_of_all_copies_eV": {"rev-vdW-DF2": 4.31, "r²SCAN+rVV10": 4.72, "optB88-vdW": 4.33, "RPBE": 6.02}, "in_rev-vdW-DF2": {"copies_by_their_bonds": {"Ir to 5 Ir": 2, "Ir to 3 Ir": 2, "C to 1 Ir (×3); Ir to 5 Ir": 1, "C to 1 Ir; C to 2 Ir; H to 1 Ir; Ir to 5 Ir": 1}, "bonds_to_the_slab_Å": {"C–Ir": "2.13 to 2.27", "H–Ir": "1.95", "Ir–Ir": "2.53 to 2.85"}, "to_the_nearest_other_copy_Å": "2.70 to 3.47", "contacts_of_bonding_length_between_copies": {"Ir–Ir": 3}, "mean_bader_charge_e": 0.0, "work_function_eV": 3.6, "largest_move_of_a_slab_atom_Å": 0.23, "structure_Å": "Ir -0.91 3.93 0.93; C 0.41 4.89 2.53; C 0.75 3.50 2.42; C -0.40 2.72 2.75; C -1.46 3.64 3.05; C -0.96 4.98 2.93; Ir 6.83 -0.06 0.88; C 3.69 0.30 2.06; C 4.51 -0.94 2.26; C 5.85 -0.41 2.72; C 5.89 1.02 2.56; C 4.53 1.47 2.20; Ir 4.60 10.59 0.94; C 5.09 8.46 1.73; C 5.00 9.47 2.73; C 3.60 9.79 2.81; C 2.80 8.68 2.22; C 3.77 7.78 1.57; Ir 8.69 5.81 1.71; C 8.44 4.23 3.25; C 7.14 4.63 2.81; C 6.96 6.01 3.16; C 8.16 6.46 3.80; C 9.07 5.36 3.87; Ir -2.04 9.36 0.92; C -1.52 10.68 2.64; C -0.42 9.78 2.41; C -0.89 8.44 2.60; C -2.28 8.50 2.97; C -2.66 9.89 2.99; Ir 6.55 12.53 1.71; C 7.62 11.61 3.45; C 8.43 12.68 2.96; C 7.67 13.90 3.08; C 6.41 13.58 3.68; C 6.38 12.16 3.90"}}, {"copies": 7, "per_nm²": 3.8, "each_further_copy_eV": {"rev-vdW-DF2": 8.55, "r²SCAN+rVV10": 9.07, "optB88-vdW": 8.44, "RPBE": 10.82, "range": "2.38 eV, 26% of their mean size (0.63 eV without RPBE)", "signs": "agree"}, "mean_of_all_copies_eV": {"rev-vdW-DF2": 4.91, "r²SCAN+rVV10": 5.34, "optB88-vdW": 4.92, "RPBE": 6.71}, "in_rev-vdW-DF2": {"copies_by_their_bonds": {"Ir to 3 Ir": 3, "Ir to 5 Ir": 2, "C to 1 Ir; C to 2 Ir; Ir to 5 Ir": 1, "C to 1 Ir (×2); Ir to 5 Ir": 1}, "bonds_to_the_slab_Å": {"C–Ir": "2.13 to 2.40", "Ir–Ir": "2.48 to 2.99"}, "to_the_nearest_other_copy_Å": "2.76 to 3.15", "contacts_of_bonding_length_between_copies": {"Ir–Ir": 2}, "mean_bader_charge_e": 0.01, "work_function_eV": 3.58, "largest_move_of_a_slab_atom_Å": 0.25, "structure_Å": "Ir 7.90 8.50 1.70; C 5.88 8.58 2.64; C 6.73 9.43 3.40; C 7.76 8.61 3.98; C 7.56 7.26 3.53; C 6.38 7.25 2.71; Ir 2.64 2.11 1.76; C 1.52 0.93 3.28; C 0.77 2.09 2.88; C 1.50 3.25 3.32; C 2.71 2.81 3.94; C 2.73 1.38 3.90; Ir 10.50 0.52 2.10; C 11.07 -0.86 3.85; C 11.99 0.22 3.63; C 11.32 1.45 3.95; C 10.00 1.13 4.37; C 9.86 -0.28 4.31; Ir 6.71 -0.10 0.86; C 5.71 -0.69 2.73; C 7.10 -1.05 2.71; C 7.18 -2.12 1.77; C 5.85 -2.81 1.68; C 4.90 -1.82 2.23; Ir -1.46 6.69 0.84; C -2.41 6.16 2.75; C -0.98 5.89 2.74; C -0.86 4.79 1.81; C -2.16 4.05 1.75; C -3.16 4.96 2.29; Ir -1.94 9.41 0.97; C -1.04 11.05 2.14; C -0.43 9.81 2.57; C -1.43 9.04 3.21; C -2.67 9.72 3.10; C -2.43 10.98 2.45; Ir 6.26 2.67 0.98; C 7.14 4.27 2.22; C 7.93 3.09 2.42; C 7.11 2.11 3.05; C 5.81 2.66 3.19; C 5.81 4.01 2.70"}}, {"copies": 8, "per_nm²": 4.4, "each_further_copy_eV": {"rev-vdW-DF2": 6.32, "r²SCAN+rVV10": 6.85, "optB88-vdW": 6.18, "RPBE": 8.25, "range": "2.07 eV, 30% of their mean size (0.67 eV without RPBE)", "signs": "agree"}, "mean_of_all_copies_eV": {"rev-vdW-DF2": 5.09, "r²SCAN+rVV10": 5.53, "optB88-vdW": 5.07, "RPBE": 6.9}, "in_rev-vdW-DF2": {"copies_by_their_bonds": {"Ir to 3 Ir": 4, "Ir to 5 Ir": 2, "C to 1 Ir (×2); Ir to 5 Ir": 2}, "bonds_to_the_slab_Å": {"C–Ir": "2.12 to 2.19", "Ir–Ir": "2.50 to 2.93"}, "to_the_nearest_other_copy_Å": "2.77 to 3.12", "contacts_of_bonding_length_between_copies": {"Ir–Ir": 2}, "mean_bader_charge_e": 0.01, "work_function_eV": 3.6, "largest_move_of_a_slab_atom_Å": 0.26, "structure_Å": "Ir 2.24 7.26 2.08; C 3.49 7.64 3.84; C 2.32 8.41 4.10; C 1.23 7.51 4.22; C 1.71 6.17 4.03; C 3.12 6.25 3.82; Ir -1.97 9.42 0.96; C -0.93 11.03 2.05; C -0.53 9.76 2.60; C -1.67 9.18 3.23; C -2.77 10.06 3.02; C -2.33 11.19 2.28; Ir 10.42 0.59 2.08; C 11.67 1.00 3.84; C 10.48 1.75 4.10; C 9.41 0.83 4.22; C 9.92 -0.50 4.04; C 11.33 -0.40 3.82; Ir 8.09 8.51 1.76; C 6.45 7.62 2.86; C 6.41 9.04 3.12; C 7.61 9.39 3.80; C 8.37 8.20 4.03; C 7.66 7.10 3.45; Ir 2.63 1.83 1.77; C 0.98 0.96 2.86; C 0.96 2.37 3.13; C 2.17 2.70 3.81; C 2.90 1.49 4.03; C 2.18 0.42 3.44; Ir 6.22 2.73 0.96; C 7.24 4.35 2.06; C 7.67 3.08 2.59; C 6.54 2.48 3.23; C 5.42 3.34 3.03; C 5.85 4.49 2.30; Ir 3.96 13.37 0.85; C 2.85 12.76 2.72; C 4.27 12.60 2.80; C 4.57 11.54 1.88; C 3.34 10.69 1.73; C 2.24 11.51 2.23; Ir 12.14 6.69 0.85; C 12.75 4.87 1.89; C 12.45 5.94 2.80; C 11.02 6.09 2.72; C 10.42 4.83 2.23; C 11.53 4.02 1.74"}}, {"copies": 9, "per_nm²": 4.9, "each_further_copy_eV": {"rev-vdW-DF2": 7.27, "r²SCAN+rVV10": 8.17, "optB88-vdW": 6.89, "RPBE": 9.2, "range": "2.31 eV, 29% of their mean size (1.28 eV without RPBE)", "signs": "agree"}, "mean_of_all_copies_eV": {"rev-vdW-DF2": 5.33, "r²SCAN+rVV10": 5.82, "optB88-vdW": 5.28, "RPBE": 7.15}, "in_rev-vdW-DF2": {"copies_by_their_bonds": {"Ir to 5 Ir": 3, "Ir to 3 Ir": 2, "C to 1 Ir; Ir to 5 Ir": 1, "C to 1 Ir (×2); Ir to 5 Ir": 1, "H to 1 Ir; Ir to 5 Ir": 1, "Ir to 2 Ir": 1}, "bonds_to_the_slab_Å": {"C–Ir": "2.14 to 2.23", "H–Ir": "1.93", "Ir–Ir": "2.47 to 2.85"}, "to_the_nearest_other_copy_Å": "2.65 to 3.17", "contacts_of_bonding_length_between_copies": {"Ir–Ir": 5}, "mean_bader_charge_e": -0.04, "work_function_eV": 4.05, "largest_move_of_a_slab_atom_Å": 0.15, "structure_Å": "Ir 5.16 7.97 0.88; C 2.88 9.44 2.20; C 2.77 8.38 3.21; C 4.01 7.98 3.62; C 5.02 8.75 2.91; C 4.34 9.67 2.06; Ir 6.80 -0.04 0.79; C 9.41 1.19 2.46; C 9.51 2.47 1.87; C 8.13 2.87 1.43; C 7.24 1.77 1.89; C 8.06 0.75 2.53; Ir 12.67 4.14 0.83; C 12.84 5.25 4.73; C 11.93 5.02 3.74; C 12.46 5.53 2.46; C 13.77 6.09 2.82; C 13.98 5.93 4.16; Ir -1.99 9.35 0.92; C -1.51 8.69 3.10; C -0.37 9.29 2.51; C -0.69 10.65 2.17; C -2.06 10.86 2.51; C -2.57 9.65 3.07; Ir 7.86 11.34 1.80; C 6.95 10.25 5.61; C 8.37 10.41 5.80; C 8.86 11.25 4.83; C 7.75 11.65 3.93; C 6.57 11.00 4.52; Ir 5.57 5.32 0.88; C 4.70 4.02 4.75; C 5.35 3.72 3.59; C 4.54 4.21 2.44; C 3.33 4.78 3.08; C 3.44 4.66 4.44; Ir 1.97 13.02 2.36; C 2.82 12.35 4.33; C 1.53 11.75 4.22; C 0.55 12.78 4.17; C 1.22 14.04 4.22; C 2.63 13.78 4.33; Ir 7.54 6.92 1.71; C 8.96 5.80 3.00; C 9.35 7.17 2.97; C 8.29 7.95 3.55; C 7.28 7.04 3.96; C 7.69 5.72 3.62; Ir -3.07 14.81 0.96; C -1.78 13.89 2.45; C -3.13 13.88 2.96; C -3.52 15.24 3.16; C -2.41 16.10 2.85; C -1.36 15.26 2.38"}}], "denser_layers": "With 10 copies PET-MAD's relaxations left no such layer: two copies came within bonding distance (37 starts); a copy broke up (20 starts); a copy rose out of contact with the slab (7 starts). DFT didn't try that count. Beyond 8 in the cell further copies bind over 3.5 eV more weakly than a lone one in rev-vdW-DF2, so those rows are forced packings. A real layer may saturate well before that.", "unevenness": "In rev-vdW-DF2 these counts lie above patches of a thinner and a denser layer: 7 (1.17 eV a cell). Either the copies gather into islands, or the cell or the search missed a lower arrangement.", "whether_the_methods_agree_on_further_copies": {"margin_eV": 0.05, "on_each_member's_sign": {"agree": 9, "disagree": 0}, "on_each_pair's_order": {"agree": 35, "disagree": 0, "too_close_to_tell": 1}}, "run_times": ["a search for a fragment's layers with the learned potential PET-MAD (230 atoms): 9,741 s on 16 vCPUs (AMD EPYC).", "anneals by molecular dynamics, and relaxations with a learned potential, and not DFT, 9 runs (131 to 219 atoms): 86 to 153 s each on one shared H100.", "relaxations with a learned potential, and not DFT, 9 runs (131 to 219 atoms): 2 to 4 s each on one shared H100.", "rev-vdW-DF2 relaxation of a slab in our DFT code, 35 runs (120 to 219 atoms): 117 to 2,292 s each on 16 vCPUs (AMD EPYC).", "rev-vdW-DF2 single point on a slab in our DFT code, with a search for lower electronic states, 11 runs (120 to 219 atoms): 104 to 775 s each on 16 vCPUs (AMD EPYC).", "r²SCAN+rVV10 single point on a slab in our DFT code, with a search for lower electronic states, 10 runs (120 to 219 atoms): 248 to 408 s each on 16 vCPUs (AMD EPYC).", "optB88-vdW single point on a slab in our DFT code, with a search for lower electronic states, 10 runs (120 to 219 atoms): 93 to 166 s each on 16 vCPUs (AMD EPYC).", "RPBE single point on a slab in our DFT code, with a search for lower electronic states, 10 runs (120 to 219 atoms): 72 to 134 s each on 16 vCPUs (AMD EPYC)."]}